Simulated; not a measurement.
{"material": "amorphous SiO₂/largely crystalline HfO₂ with an oxide layer of Pm", "family": "dipole layers between amorphous silica and largely crystalline hafnia", "design": {"dopant": "Pm", "codopant": null, "share": 50}, "added_cations_1e14_per_cm2": {"Pm": 7.26}, "method": "Learned potentials made this structure. NEP89 quenched the two films, and PET-MAD relaxed them, and then, with every mass set to 25 u, melted the middle of the stack at 5000 K, held it at 3200 K for 4.5 ps, cooled it to 1400 K in 9 ps and then to 100 K, and relaxed it. r²SCAN in our DFT code at 500 eV (PAW, Γ point, dipole correction) then relaxed it for up to 12 steps, towards 0.12 eV/Å. Atoms tagged 0 stayed where the potentials put them, and those tagged 2 moved as one body. The undoped stacks' and crystalline oxides' values were calculated beforehand in our DFT code, with the same PAW files. A threshold shift is the vacuum step of a blank, which is the same stack with a layer of HfO₂, less this stack's. The learned potential is poor for open 4f shells, so it melted La in place of Pm, and only the DFT relaxation tells the two apart. There Pm is trivalent, with its 4f electrons held in the core, so their levels are left out of the gap.", "check_against_measurements": "This method missed its check: for six elements, differences between mean shifts were 0.32 V off, where 0.25 was allowed and predicting no change gives 0.44. That supports a large change's direction, and not its size. The other quantities are unchecked. No measured shift was compared for Pm.", "limits": "There is no silicon channel, gate metal or fixed charge, and the layer was put at the interface by hand. The potentials have no explicit long-range electrostatics. PET-MAD's energies favour large dipoles more than r²SCAN's do, so it probably exaggerates differences between layers. The slab's free faces can set its gap. The melt's height is fixed by an assumed volume for each oxide, which the added thickness mostly repeats.", "note": "This is one small glass. Its step scatters from glass to glass by 0.6 to 1.2 V, depending on the layer, so only the mean of many is a prediction. A state's shares are as our DFT code divides it among the atoms, and another division would give other shares.", "caution": "Some of these results are doubtful; see the notes after them.", "zero_of_the_shifts": "The blank only adds HfO₂ to HfO₂, which should shift nothing, yet its vacuum step lies 0.26 ± 0.05 V from that of the stack with no layer, for an unknown cause. So the zero of these shifts is unsure by about that much, and those from the blank were mostly more negative than the measured ones.", "threshold_shift_of_all_cells_V": {"mean": -0.532, "standard_error": 0.08, "cells": 127, "mean_from_the_stack_with_no_layer": -0.267}, "r2SCAN": {"vacuum_step_hafnia_less_silica_eV": -0.552, "slab_gap_eV": 3.893, "highest_filled_state_shares": {"O": 0.94, "Si": 0.01, "Hf": 0.01, "Pm": 0.04}, "lowest_empty_state_shares": {"O": 0.42, "Si": 0.0, "Hf": 0.57, "Pm": 0.01}, "threshold_shift_V": -0.677, "largest_force_left_eV_per_angstrom": 0.12, "dopants": {"Pm": {"effective_coordination_number": 5.26, "oxygen_bond_angstrom": 2.347, "share_of_its_oxygens_on_Si": 0.38, "share_of_its_oxygens_on_Hf": 0.66}}, "Si_O_Si_bridges": 42, "oxygens_on_one_Si": 12, "O_O_bonds": 0}, "structure_from_the_learned_potentials": {"cell_angstrom": [10.5, 10.5, 29.0], "elements": "O Si O O Si Si O O O O O Si O Si O Si O O Si O O O O Si Si O Si O Si O Si O O O Si Si O O Si O O O Si O Si O Si Si Si O O O Si Si O O O Si O O O O O O O Si O O O O O O O O O Hf Hf O O O O O O O O Hf O O O O O O O Hf O O O O O O Hf Hf O O O O Hf O Hf Hf O O O Hf Hf O O O O Hf O O O Hf O Hf O O O Hf Hf Hf O Hf O Hf O Hf Hf Hf Hf O O Hf Pm O O O Pm Pm O O O Pm O Pm O O Pm Pm O O O Pm", "tags": "10000011001001100010110110111100101010111001000100110000111000100000101021221112222212211222121221111221111112211112122111212222222222111122111111111111111111111111", "positions_angstrom": [[8.277, 9.456, 9.504], [5.124, 1.172, 6.065], [5.323, 3.706, 8.403], [8.865, 1.651, 5.768], [7.66, 2.62, 6.287], [10.136, 1.412, 6.738], [7.376, 9.221, 14.184], [5.029, 7.999, 13.337], [8.237, 4.099, 6.035], [4.528, 6.225, 8.409], [1.161, 0.236, 12.136], [8.641, 9.618, 7.895], [7.549, 8.554, 5.044], [1.269, 9.141, 11.648], [4.93, 3.882, 13.189], [0.167, 6.698, 8.429], [8.772, 8.165, 7.193], [3.753, 8.69, 8.87], [2.747, 9.897, 9.231], [9.89, 0.076, 7.617], [8.815, 2.905, 10.134], [2.189, 2.697, 11.664], [0.75, 8.021, 7.633], [9.6, 7.132, 11.486], [1.788, 1.27, 11.022], [2.434, 0.303, 7.929], [7.231, 8.663, 10.515], [8.026, 7.452, 11.24], [2.068, 4.165, 10.823], [3.291, 4.275, 9.76], [5.025, 7.752, 8.454], [9.002, 6.321, 5.225], [6.317, 1.987, 10.141], [10.246, 2.674, 7.767], [7.38, 2.971, 10.988], [6.013, 2.256, 8.6], [9.736, 6.195, 12.782], [3.163, 4.462, 7.006], [10.249, 2.801, 9.434], [2.382, 5.215, 11.959], [6.622, 9.579, 11.722], [3.552, 1.296, 5.685], [1.809, 5.321, 6.704], [10.247, 8.611, 11.916], [9.44, 5.14, 6.253], [1.423, 5.681, 8.257], [2.34, 0.419, 6.319], [4.545, 3.877, 16.748], [8.935, 7.883, 5.585], [7.305, 10.165, 7.171], [1.524, 9.156, 10.036], [7.648, 2.141, 12.353], [4.047, 4.688, 8.398], [1.264, 8.144, 6.084], [5.156, 1.198, 7.703], [0.493, 4.634, 5.983], [6.095, 7.927, 9.637], [5.956, 9.328, 13.371], [0.56, 1.479, 9.977], [9.471, 5.82, 7.731], [0.996, 1.225, 5.914], [10.416, 8.448, 5.18], [6.817, 4.445, 11.198], [2.024, 6.709, 5.837], [6.22, 2.295, 5.575], [6.49, 9.203, 6.122], [7.465, 2.416, 7.891], [5.609, 8.139, 6.978], [10.277, 6.861, 10.007], [2.268, 9.375, 5.797], [0.65, 4.023, 10.038], [5.518, 10.246, 5.388], [4.528, 5.004, 23.906], [8.08, 3.218, 17.939], [7.012, 10.253, 22.139], [8.487, 3.253, 23.526], [7.62, 5.207, 17.273], [5.845, 4.922, 20.329], [3.574, 5.962, 14.304], [1.762, 3.25, 22.14], [4.53, 8.502, 23.903], [7.009, 3.254, 22.143], [9.734, 3.262, 21.938], [4.53, 1.503, 23.903], [0.345, 1.491, 20.242], [5.897, 5.004, 22.433], [4.487, 10.255, 21.946], [1.741, 1.686, 16.532], [4.258, 2.825, 15.54], [1.762, 6.75, 22.142], [2.088, 1.498, 23.953], [9.782, 1.505, 23.892], [5.471, 1.516, 20.159], [0.649, 5.0, 22.425], [3.664, 8.182, 19.164], [7.342, 8.504, 23.954], [2.087, 4.998, 23.955], [5.687, 10.215, 18.109], [3.233, 8.895, 15.904], [3.076, 0.194, 18.608], [9.515, 10.273, 19.689], [0.652, 8.499, 22.423], [4.484, 6.755, 21.948], [8.685, 8.35, 19.156], [8.435, 4.427, 15.454], [6.498, 1.461, 16.317], [1.56, 1.479, 18.493], [3.482, 5.362, 19.604], [1.814, 4.792, 18.662], [0.652, 1.499, 22.422], [7.343, 1.502, 23.953], [6.307, 6.707, 18.072], [8.973, 1.333, 14.591], [6.896, 1.517, 18.303], [4.481, 3.447, 19.922], [2.088, 8.501, 23.954], [2.628, 2.965, 19.414], [7.011, 6.753, 22.144], [1.765, 10.251, 22.137], [9.925, 5.993, 14.825], [0.451, 8.561, 20.305], [8.336, 0.142, 17.954], [9.781, 5.005, 23.899], [9.39, 3.341, 19.747], [9.782, 8.502, 23.894], [8.488, 6.751, 23.527], [4.482, 3.258, 21.948], [9.735, 6.754, 21.938], [7.34, 5.003, 23.956], [3.233, 3.249, 23.532], [8.488, 10.252, 23.524], [5.899, 1.502, 22.432], [9.738, 10.254, 21.938], [3.234, 10.249, 23.529], [5.872, 8.507, 20.364], [2.855, 7.729, 14.332], [0.462, 4.931, 20.333], [5.059, 6.761, 19.668], [3.234, 6.749, 23.532], [5.9, 8.504, 22.431], [4.584, 9.995, 19.75], [8.308, 1.608, 19.953], [8.638, 5.288, 19.18], [9.875, 6.841, 19.792], [2.69, 3.929, 14.106], [5.162, 0.136, 13.912], [0.301, 3.312, 18.272], [5.084, 2.997, 18.045], [8.794, 0.162, 12.872], [4.262, 0.536, 16.125], [8.708, 6.753, 16.406], [3.127, 4.62, 17.036], [0.778, 6.51, 18.304], [9.936, 2.583, 16.092], [0.554, 4.414, 15.024], [5.029, 5.7, 12.125], [2.34, 8.365, 12.496], [5.876, 4.683, 16.304], [1.819, 8.547, 17.791], [6.625, 2.857, 14.444], [3.097, 0.57, 10.338], [0.368, 10.327, 18.203], [0.986, 7.275, 15.048], [7.462, 8.711, 17.124]]}, "structure_after_r2SCAN": {"cell_angstrom": [10.5, 10.5, 29.0], "elements": "O Si O O Si Si O O O O O Si O Si O Si O O Si O O O O Si Si O Si O Si O Si O O O Si Si O O Si O O O Si O Si O Si Si Si O O O Si Si O O O Si O O O O O O O Si O O O O O O O O O Hf Hf O O O O O O O O Hf O O O O O O O Hf O O O O O O Hf Hf O O O O Hf O Hf Hf O O O Hf Hf O O O O Hf O O O Hf O Hf O O O Hf Hf Hf O Hf O Hf O Hf Hf Hf Hf O O Hf Pm O O O Pm Pm O O O Pm O Pm O O Pm Pm O O O Pm", "tags": "10000011001001100010110110111100101010111001000100110000111000100000101021221112222212211222121221111221111112211112122111212222222222111122111111111111111111111111", "positions_angstrom": [[8.35, 9.414, 9.489], [5.124, 1.172, 6.065], [5.323, 3.706, 8.403], [8.865, 1.651, 5.768], [7.66, 2.62, 6.287], [10.136, 1.412, 6.738], [7.577, 9.043, 14.081], [5.313, 7.775, 13.018], [8.237, 4.099, 6.035], [4.528, 6.225, 8.409], [1.177, 0.204, 12.117], [8.641, 9.618, 7.895], [7.549, 8.554, 5.044], [1.329, 9.115, 11.617], [5.212, 3.677, 12.994], [0.167, 6.698, 8.429], [8.772, 8.165, 7.193], [3.753, 8.69, 8.87], [2.748, 9.894, 9.228], [9.89, 0.076, 7.617], [8.879, 2.808, 10.055], [2.261, 2.658, 11.694], [0.75, 8.021, 7.633], [9.673, 7.101, 11.448], [1.845, 1.244, 11.03], [2.434, 0.303, 7.929], [7.32, 8.583, 10.458], [8.098, 7.358, 11.17], [2.13, 4.133, 10.863], [3.298, 4.23, 9.736], [5.025, 7.752, 8.454], [9.002, 6.321, 5.225], [6.33, 1.965, 10.125], [10.246, 2.674, 7.767], [7.477, 2.89, 10.924], [6.013, 2.256, 8.6], [9.912, 6.098, 12.65], [3.163, 4.462, 7.006], [10.33, 2.787, 9.428], [2.562, 5.161, 11.974], [6.828, 9.549, 11.655], [3.552, 1.296, 5.685], [1.809, 5.321, 6.704], [10.302, 8.579, 11.921], [9.44, 5.14, 6.253], [1.423, 5.681, 8.257], [2.34, 0.419, 6.319], [5.081, 3.762, 16.368], [8.935, 7.883, 5.585], [7.305, 10.165, 7.171], [1.498, 9.173, 9.994], [7.794, 1.979, 12.219], [4.047, 4.688, 8.398], [1.264, 8.144, 6.084], [5.156, 1.198, 7.703], [0.493, 4.634, 5.983], [6.128, 7.912, 9.61], [6.178, 9.128, 13.212], [0.669, 1.478, 9.939], [9.471, 5.82, 7.731], [0.996, 1.225, 5.914], [10.416, 8.448, 5.18], [7.032, 4.403, 11.125], [2.024, 6.709, 5.837], [6.22, 2.295, 5.575], [6.49, 9.203, 6.122], [7.465, 2.416, 7.891], [5.609, 8.139, 6.978], [10.35, 6.876, 9.988], [2.268, 9.375, 5.797], [0.695, 4.011, 10.09], [5.518, 10.246, 5.388], [5.142, 4.849, 23.414], [8.631, 3.035, 17.498], [7.626, 10.097, 21.647], [9.101, 3.098, 23.034], [8.092, 5.074, 16.934], [6.386, 4.788, 19.849], [3.932, 5.822, 14.097], [2.376, 3.094, 21.648], [5.144, 8.346, 23.411], [7.623, 3.099, 21.651], [10.348, 3.106, 21.446], [5.144, 1.348, 23.411], [0.927, 1.342, 19.747], [6.511, 4.849, 21.941], [5.101, 10.1, 21.454], [2.202, 1.645, 15.992], [4.772, 2.624, 15.264], [2.376, 6.594, 21.65], [2.702, 1.342, 23.461], [10.396, 1.35, 23.4], [6.03, 1.352, 19.665], [1.263, 4.845, 21.933], [4.147, 8.051, 18.785], [7.956, 8.349, 23.462], [2.701, 4.842, 23.463], [6.186, 10.006, 17.623], [3.688, 8.731, 15.646], [3.606, 0.068, 18.093], [10.068, 10.12, 19.211], [1.266, 8.344, 21.931], [5.098, 6.6, 21.456], [9.236, 8.194, 18.728], [8.894, 4.309, 15.128], [6.919, 1.32, 15.935], [2.073, 1.344, 17.949], [3.992, 5.202, 19.158], [2.329, 4.641, 18.19], [1.266, 1.344, 21.93], [7.957, 1.347, 23.461], [6.797, 6.587, 17.656], [9.266, 1.31, 14.366], [7.432, 1.344, 17.861], [4.988, 3.319, 19.473], [2.702, 8.346, 23.462], [3.176, 2.801, 18.877], [7.625, 6.597, 21.652], [2.379, 10.095, 21.645], [10.373, 5.89, 14.611], [1.051, 8.399, 19.798], [8.833, -0.046, 17.533], [10.394, 4.85, 23.407], [9.945, 3.158, 19.302], [10.396, 8.346, 23.402], [9.102, 6.596, 23.035], [5.096, 3.103, 21.456], [10.349, 6.599, 21.446], [7.954, 4.847, 23.464], [3.847, 3.094, 23.04], [9.102, 10.096, 23.032], [6.513, 1.347, 21.94], [10.352, 10.098, 21.446], [3.848, 10.094, 23.038], [6.419, 8.368, 19.874], [3.223, 7.603, 14.092], [1.04, 4.779, 19.853], [5.545, 6.62, 19.248], [3.848, 6.594, 23.04], [6.514, 8.348, 21.939], [5.103, 9.839, 19.279], [8.881, 1.436, 19.525], [9.179, 5.119, 18.773], [10.432, 6.69, 19.313], [3.13, 3.743, 14.036], [5.298, -0.139, 13.718], [0.823, 3.163, 17.8], [5.719, 2.976, 17.66], [8.91, 0.044, 12.777], [4.732, 0.377, 15.824], [9.161, 6.635, 16.129], [3.646, 4.486, 16.576], [1.324, 6.374, 17.823], [10.407, 2.554, 15.704], [1.015, 4.319, 14.777], [5.189, 5.523, 12.007], [2.486, 8.364, 12.356], [6.364, 4.599, 15.856], [2.328, 8.42, 17.46], [7.058, 2.834, 14.241], [3.147, 0.53, 10.348], [0.898, 10.185, 17.7], [1.375, 7.213, 14.848], [7.914, 8.534, 16.792]]}, "notes_on_the_results": {"known_limit": "Where our DFT code holds a lanthanide's 4f shell in the core, it uses pslibrary's PAW files with an added f projector. That projector was set by agreement with VASP, so a repeat in VASP isn't wholly independent. "}, "run_times": ["melt and quench of 2 cells with the learned potential PET-MAD, 64 runs (164 atoms): 2,072 to 5,028 s each on 4 vCPUs (AMD EPYC, Intel Xeon).", "r²SCAN relaxation in our DFT code, 128 runs (164 atoms): 156 to 1,005 s each on 16 vCPUs (AMD EPYC, Intel Xeon).", "HSE06 single point in our DFT code, 4 runs (164 atoms): 430 to 716 s each on 16 vCPUs (AMD EPYC, Intel Xeon)."]}